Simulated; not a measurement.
{"formula": "GeSiSe3", "space_group": "C2/m", "property": "effective masses", "method": {"name": "r²SCAN+rVV10 without spin–orbit coupling or phonons, as the bare bands' conductivity masses, averaged over each edge's carriers at 300 K", "program": "The DFT code and BoltzTraP2 26.3.1", "known_error": "In our tests against HSE06 with spin–orbit coupling, r²SCAN's mean masses were 8% off for the electrons of 12 semiconductors and 13% off for the holes of nine, which were mostly too light."}, "notes": ["The layers lie in the ab plane.", "A carrier's mass is the harmonic mean over directions.", "The distance to the next band is the least at one k-point, among the states within 0.1 eV of the edge.", "Coordinates of k are in the reciprocal axes of the conventional cell."], "caution": "The crystal's structure or ground state is in some doubt; see the notes after the results.", "values": {"electron_mass_mₑ": 0.37, "electron_masses_by_direction_mₑ": {"along b": 0.18, "at 9° from a": 0.46, "at 9° from the normal to the ab plane": 3.2}, "electron_mass_within_layers_mₑ": 0.26, "electron_density_of_states_mass_mₑ": 0.64, "effective_density_of_conduction_states_at_300_K_per_cm3": 1.3e+19, "conduction_bottom_at": "zone-boundary point k = (1, 0, −0.5)", "distance_to_the_next_conduction_band_eV": 0.04, "hole_mass_mₑ": 0.89, "hole_masses_by_direction_mₑ": {"along b": 0.33, "at 5° from the normal to the bc plane": 3.9, "at 5° from c": 13}, "hole_mass_within_layers_mₑ": 0.61, "hole_density_of_states_mass_mₑ": 1.8, "effective_density_of_valence_states_at_300_K_per_cm3": 6e+19, "valence_top_at": "zone-boundary point k = (1, 0, 0)", "distance_to_the_next_valence_band_eV": 0.37}, "structure": {"cell": {"a": 11.943, "b": 3.627, "c": 11.646, "beta": 91.08}, "sites": [["Ge", "4i", 0.101, 0, 0.1245], ["Si", "4i", 0.3911, 0, 0.296], ["Se", "4i", 0.1478, 0, 0.5868], ["Se", "4i", 0.312, 0, 0.1205], ["Se", "4i", 0.4155, 0, 0.7193]], "relaxed_in": "r²SCAN+rVV10", "starting_structure": "a calculated one from the Alexandria database"}, "ground_state": {"method": "r²SCAN+rVV10", "program": "dft", "energy_above_hull_meV_per_atom": 63, "magnetic_order": "none"}, "notes_on_the_results": {"notes": ["The remaining notes are on the crystal's structure and ground state.", "At its size, the gap in r²SCAN+rVV10 is typically 20 to 40% too narrow, by our tests, and can be under half the real one."]}, "run_times": {"this_property": ["r²SCAN+rVV10 single point with band energies, 5 runs (10 atoms, 48 k-points): from 8 s (bands at 64 k-points) to 12 s (bands at 277 k-points) on 16 vCPUs (AMD EPYC), summing to 50 s.", "r²SCAN+rVV10 single point with band energies (10 atoms, 48 k-points, bands at 36 k-points): 10 s on 4 vCPUs (AMD EPYC).", "BoltzTraP2, band interpolation and Boltzmann transport (10 atoms, 4 bands, 607 irreducible k-points): 21 s on 4 vCPUs (AMD EPYC).", "Together these used 15 vCPU-minutes."]}}